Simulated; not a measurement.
{"reaction": "[Co(H₂O)₆]²⁺ + C₂H₄N₄ ⇌ [Co(C₂H₄N₄)(H₂O)₅]²⁺ + H₂O", "what": "Binding of C₂H₄N₄, to give Co(II) with 1 × 3-amino-1,2,4-triazole, at a net charge of +2", "ligand": {"name": "3-amino-1,2,4-triazole", "as_a_neutral_molecule": "C₂H₄N₄", "SMILES_without_its_movable_protons,_and_with_its_donors_numbered": "c1[n:3]c(N)[n-:1][n:2]1"}, "about": "An equilibrium in water at 25 °C and infinite dilution, of the sort that decides what wet etches, cleans and polishes dissolve and keep in solution. A complex here has one central atom, and is given in its lowest form found, with whatever number of bound waters that has. Ions and ligands are crossed to fill series, so many of these species would really precipitate, polymerise or react further, or form too slowly to be seen, and none of that is considered.", "series": ["Binding of C₂H₄N₄, to give M(II) with 1 × 3-amino-1,2,4-triazole, at a net charge of +2", "Binding of L, with a charge of 0, to give Co(II) with 1 × L, at a net charge of +2", "Binding of C₂H₄N₄, to give Co(II) with n × 3-amino-1,2,4-triazole, at a net charge of +2"], "method": {"solvent": "There are two models of the water, both inside a continuum. The fuller one gives each solute 12 explicit outer waters, beyond any that are bound to its centre. The other has no outer waters. The continuum has no hydrogen bonds, and hydrates small or highly charged ions too weakly, so without outer waters a reaction that neutralises charge is often too favourable by many powers of ten.", "structures": "The learned potential OrbMol-v2, with a cheap continuum and corrections from DFT, searched the number of bound waters, the donors, the protons' places, the shape and the conformation. The lowest forms were then relaxed in B3LYP-D4 by PySCF, in C-PCM water with SMD's radii, with def2-SVP on H to F, def2-TZVP on heavier atoms (less the main groups' f functions), and diffuse functions on N, chalcogens and halogens. They were ranked by their free energy in ωB97M-V, the main method, less 8 kJ/mol for each bound water, which is our estimate of its gain from outer waters. The lowest was given outer waters, as were any close second and any likely form with one or two more bound waters, which may last only among outer ones. The lowest of those was then taken, by that method and the potential's vibrations, or by DFT's own where those were in doubt. It's used in every method. The model with no outer waters uses the form from which that cluster was begun, which needn't be its own lowest. Except under its clusters, a species is described below as it is with no outer waters.", "outer_waters": "The learned potential searched about 250 arrangements of the outer waters on that form, and B3LYP-D4 relaxed the whole of the likeliest cluster in which the solute keeps its protons and ligands. Its vibrations are from one-sided differences of DFT's forces, less the potential's estimate of their anharmonic error. A solute X has the chemical potential of X(H₂O)₁₂, less that of (H₂O)₁₂ at a twelfth of the liquid's concentration. One minimum so stands for the liquid's many arrangements. Bound waters may come off as it relaxes, which leaves more than 12 outer ones, and those further ones are subtracted at water's own chemical potential. The solute's conformation isn't searched again among the waters, so it may keep an inner hydrogen bond that they would really open. A free ligand, or an ion with only water's ligands, usually has the mean of two or three independent searches. Any CCSD(T) value with outer waters is ωB97M-V's, plus what CCSD(T) changes in the reaction without them, in which each proton is for this counted as H₃O⁺ less H₂O. There is none if a species has another form among the waters.", "free_energies": "All methods share the terms for nuclear motion: a rigid rotor with B3LYP-D4's unscaled harmonic vibrations, from differences of its forces, with Grimme's free-rotor entropy for modes under about 100 cm⁻¹. Small imaginary wavenumbers, which waters' nearly free turns often give, count as real. The terms include the spin's multiplicity and the symmetry number, which for a complex and its clusters is that of its donors on the nearest ideal polyhedron, halved if it's chiral and its ligand isn't. A linear complex has the whole molecule's, if that is larger. Other forms, conformers and orbital degeneracy aren't counted. Solutes are at 1 mol/L, and water is the pure liquid.", "energies": "Final energies are single points by PySCF, in the def2-TZVPD basis with density fitting, in SMD's continuum of water at 25 °C, with SMD18's radii for Br and I and at least 2 Å for each metal. Elements past Kr have def2's scalar-relativistic core potentials, and there is no other relativity, no spin–orbit coupling and no counterpoise correction. The second continuum is C-PCM, with 1.2 times the van der Waals radii (1.32 Å for H, and at least 2.4 Å for metals) and no surface tensions. The values in a vacuum are on the same structures. There most ions with two or more negative charges don't bind their last electrons, which only the basis holds in. Open shells are unrestricted. Several fillings of the centre's open shell were tried where its levels lie close.", "water": "With outer waters, a water molecule's chemical potential is the step from (H₂O)₁₂ to (H₂O)₁₃, by the means of about 16 searches of each. Without them, it's that of one molecule in the continuum, at 55.34 mol/L.", "properties": "Charges, spins and Wiberg's bond orders are of ωB97M-V's orbitals in SMD, in intrinsic atomic orbitals that are built on the free atoms' Hartree–Fock orbitals. The frontier levels are that calculation's too, where the lowest empty one is often a diffuse state, and the dipole is about the centre of mass.", "tests": "Of 464 species that were searched again with twice the starts, 13 came out over 14 kJ/mol lower with outer waters, which is 2.5 powers of ten in a constant, and 13 as much higher. The largest fall was 25 kJ/mol. Of 925 searches of outer waters on ions that had several, 1 ended over 25 kJ/mol above their middle one, or the lower of two. Such a stray is left out, but wouldn't be noticed in a complex with a ligand, which nearly always has only one. In 189 reactions with no outer waters, ωB97M-V/def2-QZVPPD was 2.9 kJ/mol from the main method on average (4.2% of their free energies' mean size). In 189 reactions with no outer waters, ωB97M-V by Psi4 was 0.9 kJ/mol from the main method on average (1.3% of their free energies' mean size).", "runs": "The runs below include those on rival forms, whose warnings needn't apply to the forms that are used."}, "results": [{"model": "with 12 outer waters", "equation": "[Co(H₂O)₆]²⁺ + C₂H₄N₄ ⇌ [Co(C₂H₄N₄)(H₂O)₅]²⁺ + H₂O", "known_error": "Against 553 binding constants that were measured, or follow from measured constants, ωB97M-V's values with 12 outer waters were 2.5 powers of ten off on average (50% of their mean size), with a mean error of +1.8. The other methods' average misses were: PBE0-D3(BJ) 3.3, r²SCAN-D4 2.9, CCSD(T) 2.5 (on 131). Between like-charged cases that differ only in the ion or the ligand, the 2741 changes were off by 67% of their measured mean size, and 92% of the 1754 of a power of ten or more had the right sign. Within one oxidation state, the 2708 changes were off by 67% of their measured mean size, and 92% of the 1736 of a power of ten or more had the right sign. The check of ωB97M-V, whose marks were 2 powers of ten, 50% and 85%, was missed. For the 270 with a ligand that we class, like this one, as binding by one donor, the mean error was +0.3, with a standard deviation of 1.9. For the 78 with this case's charges, the mean error was +2.4, with a standard deviation of 1.8. For the 52 with this ion, the mean error was +2.8, with a standard deviation of 2.4. Too few have this ligand to give an error for those.", "scatter": "Independent searches of one solute's outer waters scatter by about 6 kJ/mol, which here is a standard deviation of about 1.3 in the value.", "log₁₀ K of binding": {"ωB97M-V": 4.8, "PBE0-D3(BJ)": 4.7, "r²SCAN-D4": 4.5}, "agreement": "The 3 methods agree in sign, and span 0.3, or 6% of ωB97M-V's value. They share the structures and the model of the water, whose errors aren't in that spread."}, {"model": "with no outer waters", "equation": "[Co(H₂O)₆]²⁺ + C₂H₄N₄ ⇌ [Co(C₂H₄N₄)(H₂O)₅]²⁺ + H₂O", "known_error": "Against 553 binding constants that were measured, or follow from measured constants, ωB97M-V's values with no outer waters were 9.3 powers of ten off on average (185% of their mean size), with a mean error of +9.3. The other methods' average misses were: PBE0-D3(BJ) 10.0, r²SCAN-D4 10.1, LC-ωPBE-D3(BJ) 10.4, CCSD(T) 9.1 (on 188). Between like-charged cases that differ only in the ion or the ligand, the 2741 changes were off by 121% of their measured mean size, and 93% of the 1754 of a power of ten or more had the right sign. Within one oxidation state, the 2708 changes were off by 120% of their measured mean size, and 93% of the 1736 of a power of ten or more had the right sign. The check of ωB97M-V, whose marks were 2 powers of ten, 50% and 85%, was missed. For the 270 with a ligand that we class, like this one, as binding by one donor, the mean error was +6.9, with a standard deviation of 5.1. For the 78 with this case's charges, the mean error was +4.3, with a standard deviation of 3.5. For the 52 with this ion, the mean error was +7.8, with a standard deviation of 5.1. Too few have this ligand to give an error for those.", "log₁₀ K of binding": {"ωB97M-V": 2.8, "PBE0-D3(BJ)": 3.4, "r²SCAN-D4": 3.0, "LC-ωPBE-D3(BJ)": 4.1}, "agreement": "The 4 methods agree in sign, and span 1.3, or 46% of ωB97M-V's value. They share the structures and the model of the water, whose errors aren't in that spread.", "in_another_continuum": {"ωB97M-V in C-PCM": 3.5}}], "free_energy's_parts_kJ_per_mol": {"ωB97M-V energy in a vacuum": -98.2, "ωB97M-V SMD solvation": 60.6, "B3LYP-D4 nuclear motion, with spin and symmetry": 21.4, "total with no outer waters": -16.2, "ωB97M-V change to the model with outer waters": -11.4, "total with 12 outer waters": -27.6}, "species": [{"species": "[Co(H₂O)₆]²⁺", "spin": "quartet", "spins_tried": ["quartet"], "ωB97M-V_⟨S²⟩": 3.754, "coordination_number": 6, "shape": "octahedral", "bonds_to_the_centre": [{"donor": "H₂O", "B3LYP-D4_lengths_Å": [2.112, 2.113, 2.113, 2.126, 2.126, 2.126], "ωB97M-V_bond_orders": [0.16, 0.16, 0.16, 0.16, 0.16, 0.16]}], "ωB97M-V_charges_e": {"Co": 1.44, "H₂O, on average": 0.09}, "ωB97M-V_spin_on_the_centre": 2.8, "most_positive_proton": {"on": "O", "ωB97M-V_charge_e": 0.436, "B3LYP-D4_bond_length_Å": 0.971}, "ωB97M-V_levels_eV": {"highest filled": -10.672, "lowest empty": 0.311}, "ωB97M-V_dipole_D": 8.37, "ωB97M-V_SMD_solvation_energy_kJ_per_mol": -928.8, "B3LYP-D4_zero_point_energy_kJ_per_mol": 384.8, "B3LYP-D4_symmetric_stretch_of_the_bonds_to_the_centre_cm⁻¹": 346, "symmetry_number": 24, "searched": {"relaxations by the learned potential": 396, "constitutions ranked by DFT": 13, "forms that DFT began to relax": 12}, "other_forms": [{"form": "[Co(H₂O)₅]²⁺", "spin": "quartet", "shape": "trigonal bipyramidal", "donors": {"H₂O": 5}, "free_energy_above_it_with_no_outer_waters_kJ_per_mol": {"ωB97M-V": 27.5, "PBE0-D3(BJ)": 23.6, "r²SCAN-D4": 29.8, "LC-ωPBE-D3(BJ)": 21.7}}], "its_clusters_with_outer_waters": [{"hydrogen_bonds_given_to_the_outer_waters": 12, "hydrogen_bonds_taken_from_them": 6, "ωB97M-V_charge_on_them_e": 0.52, "B3LYP-D4_bonds_to_the_centre_Å": {"H₂O": [2.138, 2.142, 2.143, 2.153, 2.156, 2.156]}, "ωB97M-V_chemical_potential_less_that_with_no_outer_waters_kJ_per_mol": -12.3}, {"hydrogen_bonds_given_to_the_outer_waters": 12, "hydrogen_bonds_taken_from_them": 3, "ωB97M-V_charge_on_them_e": 0.63, "B3LYP-D4_bonds_to_the_centre_Å": {"H₂O": [2.072, 2.134, 2.137, 2.148, 2.15, 2.172]}, "ωB97M-V_chemical_potential_less_that_with_no_outer_waters_kJ_per_mol": -23.4}, {"hydrogen_bonds_given_to_the_outer_waters": 12, "hydrogen_bonds_taken_from_them": 4, "ωB97M-V_charge_on_them_e": 0.59, "B3LYP-D4_bonds_to_the_centre_Å": {"H₂O": [2.073, 2.13, 2.151, 2.156, 2.162, 2.167]}, "ωB97M-V_chemical_potential_less_that_with_no_outer_waters_kJ_per_mol": -14.9}]}, {"species": "C₂H₄N₄", "spin": "singlet", "the_ligands'_movable_protons_are_on": {"ring N (like atom 2)": 1}, "most_positive_proton": {"on": "N", "ωB97M-V_charge_e": 0.373, "B3LYP-D4_bond_length_Å": 1.018}, "ωB97M-V_most_negative_donor's_charge_e": -0.55, "ωB97M-V_levels_eV": {"highest filled": -8.644, "lowest empty": 1.263}, "ωB97M-V_dipole_D": 2.88, "ωB97M-V_SMD_solvation_energy_kJ_per_mol": -58.5, "B3LYP-D4_zero_point_energy_kJ_per_mol": 200.9, "symmetry_number": 1, "searched": {"relaxations by the learned potential": 132, "constitutions ranked by DFT": 3, "forms that DFT began to relax": 3}, "other_forms": [{"form": "C₂H₄N₄", "spin": "singlet", "the_ligands'_movable_protons_are_on": {"ring N (like atom 1)": 1}, "free_energy_above_it_with_no_outer_waters_kJ_per_mol": {"ωB97M-V": -3.2, "PBE0-D3(BJ)": -3.6, "r²SCAN-D4": -3.1, "LC-ωPBE-D3(BJ)": -4.1}}], "forms_compared_with_outer_waters": {"about": "Each is from its own search, and as DFT left it. Their free energies are by ωB97M-V and the learned potential's vibrations, and are unsure by about 10 kJ/mol. ", "forms": [{"form": "C₂H₄N₄", "spin": "singlet", "the_ligands'_movable_protons_are_on": {"ring N (like atom 2)": 1}, "free_energy_kJ_per_mol": 0}, {"form": "C₂H₄N₄", "spin": "singlet", "the_ligands'_movable_protons_are_on": {"ring N (like atom 1)": 1}, "free_energy_kJ_per_mol": 2}]}, "its_clusters_with_outer_waters": [{"hydrogen_bonds_given_to_the_outer_waters": 2, "hydrogen_bonds_taken_from_them": 4, "ωB97M-V_charge_on_them_e": -0.15, "ωB97M-V_chemical_potential_less_that_with_no_outer_waters_kJ_per_mol": 20.0}, {"hydrogen_bonds_given_to_the_outer_waters": 2, "hydrogen_bonds_taken_from_them": 3, "ωB97M-V_charge_on_them_e": -0.11, "ωB97M-V_chemical_potential_less_that_with_no_outer_waters_kJ_per_mol": 19.8}, {"hydrogen_bonds_given_to_the_outer_waters": 1, "hydrogen_bonds_taken_from_them": 3, "ωB97M-V_charge_on_them_e": -0.14, "ωB97M-V_chemical_potential_less_that_with_no_outer_waters_kJ_per_mol": 10.2}]}, {"species": "[Co(C₂H₄N₄)(H₂O)₅]²⁺", "spin": "quartet", "spins_tried": ["quartet"], "ωB97M-V_⟨S²⟩": 3.755, "coordination_number": 6, "shape": "octahedral", "opposite_each_other": ["H₂O and H₂O", "H₂O and H₂O", "H₂O and ring N (like atom 3) of C₂H₄N₄"], "bonds_to_the_centre": [{"donor": "ring N (like atom 3) of C₂H₄N₄", "B3LYP-D4_lengths_Å": [2.078], "ωB97M-V_bond_orders": [0.23]}, {"donor": "H₂O", "B3LYP-D4_lengths_Å": [2.13, 2.133, 2.139, 2.148, 2.158], "ωB97M-V_bond_orders": [0.16, 0.15, 0.15, 0.15, 0.14]}], "ωB97M-V_charges_e": {"Co": 1.42, "C₂H₄N₄": 0.12, "H₂O, on average": 0.09}, "ωB97M-V_spin_on_the_centre": 2.79, "the_ligands'_movable_protons_are_on": {"ring N (like atom 1)": 1}, "most_positive_proton": {"on": "O", "ωB97M-V_charge_e": 0.436, "B3LYP-D4_bond_length_Å": 0.971}, "ωB97M-V_levels_eV": {"highest filled": -9.103, "lowest empty": 0.383}, "ωB97M-V_dipole_D": 14.26, "ωB97M-V_SMD_solvation_energy_kJ_per_mol": -895.9, "B3LYP-D4_zero_point_energy_kJ_per_mol": 528.4, "symmetry_number": 4, "searched": {"relaxations by the learned potential": 176, "constitutions ranked by DFT": 30, "forms that DFT began to relax": 9}, "other_forms": [{"form": "[Co(C₂H₄N₄)(H₂O)₅]²⁺", "spin": "quartet", "shape": "octahedral", "donors": {"ring N (like atom 1) of C₂H₄N₄": 1, "H₂O": 5}, "the_ligands'_movable_protons_are_on": {"ring N (like atom 3)": 1}, "free_energy_above_it_with_no_outer_waters_kJ_per_mol": {"ωB97M-V": 6.8, "PBE0-D3(BJ)": 4.5, "r²SCAN-D4": 4.0, "LC-ωPBE-D3(BJ)": 6.3}}], "B3LYP-D4_harmonic_wavenumbers_cm⁻¹": "36 52 79 81 87 101 110 120 130 143 159 166 168 174 177 195 206 218 241 280 304 309 316 330 372 377 393 402 409 440 450 497 527 541 554 560 596 642 657 751 765 907 988 1080 1096 1121 1242 1315 1358 1474 1564 1579 1580 1582 1587 1590 1598 1669 3270 3502 3600 3644 3748 3749 3751 3752 3753 3825 3826 3827 3828 3829", "B3LYP-D4_atoms_Å": "Co 0.000 0.000 0.000; C 0.295 2.365 -1.957; N -0.281 1.894 -0.806; C -1.093 2.893 -0.412; N -1.908 2.883 0.663; N -0.988 3.893 -1.307; N -0.104 3.565 -2.299; H 1.016 1.792 -2.536; H -2.322 3.764 0.956; H -1.666 2.222 1.400; O 0.256 -0.893 -1.920; O 0.400 -1.912 0.871; O -2.068 -0.509 -0.028; O -0.288 0.777 1.993; O 2.115 0.370 0.053; H -1.464 4.793 -1.299; H 1.063 -0.634 -2.394; H 0.239 -1.864 -1.947; H -0.336 -2.325 1.351; H 0.732 -2.596 0.267; H -2.277 -1.433 0.184; H -2.657 0.025 0.529; H 0.475 1.246 2.369; H -0.549 0.125 2.664; H 2.387 1.190 0.497; H 2.646 -0.333 0.459", "forms_compared_with_outer_waters": {"about": "Each is from its own search, and as DFT left it. Their free energies are by ωB97M-V and the learned potential's vibrations, and are unsure by about 10 kJ/mol. ", "forms": [{"form": "[Co(C₂H₄N₄)(H₂O)₅]²⁺", "spin": "quartet", "shape": "octahedral", "donors": {"ring N (like atom 3) of C₂H₄N₄": 1, "H₂O": 5}, "the_ligands'_movable_protons_are_on": {"ring N (like atom 1)": 1}, "free_energy_kJ_per_mol": 0}, {"form": "[Co(C₂H₄N₄)(H₂O)₅]²⁺", "spin": "quartet", "shape": "octahedral", "donors": {"ring N (like atom 1) of C₂H₄N₄": 1, "H₂O": 5}, "the_ligands'_movable_protons_are_on": {"ring N (like atom 3)": 1}, "free_energy_kJ_per_mol": 13}]}, "its_clusters_with_outer_waters": [{"hydrogen_bonds_given_to_the_outer_waters": 10, "hydrogen_bonds_taken_from_them": 4, "ωB97M-V_charge_on_them_e": 0.53, "B3LYP-D4_bonds_to_the_centre_Å": {"ring N (like atom 3) of C₂H₄N₄": [2.113], "H₂O": [2.124, 2.145, 2.149, 2.17, 2.174]}, "ωB97M-V_chemical_potential_less_that_with_no_outer_waters_kJ_per_mol": -20.7}], "the_first_cluster's_B3LYP-D4_atoms_Å": "Co 0.000 0.000 0.000; C -0.471 2.555 -1.727; N -0.631 1.951 -0.510; C -1.284 2.869 0.220; N -1.712 2.713 1.505; N -1.499 3.954 -0.542; N -0.982 3.763 -1.791; H 0.030 2.077 -2.566; H -1.931 3.571 2.006; H -1.154 2.031 2.032; O 0.522 -0.458 -2.060; O 0.643 -2.018 0.471; O -1.994 -0.695 -0.227; O -0.242 0.361 2.104; O 2.006 0.751 0.130; H -1.969 4.839 -0.276; H 1.324 0.016 -2.329; H 0.714 -1.422 -2.184; H 0.020 -2.505 1.069; H 0.704 -2.564 -0.349; H -2.221 -1.655 -0.179; H -2.651 -0.236 0.361; H 0.591 0.327 2.644; H -0.905 -0.199 2.576; H 2.034 1.588 0.656; H 2.593 0.114 0.588; O 0.682 -3.147 -2.014; H 1.321 -3.726 -2.453; H -0.215 -3.364 -2.383; O 3.064 -1.386 1.556; H 3.796 -2.014 1.463; H 2.258 -1.825 1.192; O 1.913 3.120 1.480; H 1.193 3.089 2.130; H 2.698 3.363 1.995; O -1.871 -3.352 -2.827; H -2.039 -2.402 -3.042; H -2.225 -3.889 -3.575; O -2.192 -1.164 3.244; H -1.917 -2.042 2.880; H -2.234 -1.268 4.207; O -2.744 -3.354 -0.285; H -3.706 -3.458 -0.249; H -2.485 -3.485 -1.236; O -2.791 6.315 0.286; H -3.612 6.507 -0.194; H -2.258 7.120 0.186; O -3.664 0.498 1.534; H -3.191 1.355 1.580; H -3.272 -0.039 2.258; O -1.227 -3.346 1.938; H -1.813 -3.524 1.162; H -1.029 -4.205 2.340; O -2.863 -4.851 -4.911; H -3.534 -5.496 -4.636; H -2.185 -5.382 -5.359; O -2.150 -0.592 -3.024; H -1.193 -0.403 -3.066; H -2.312 -0.524 -2.058; O 2.040 0.179 3.562; H 2.545 -0.395 2.940; H 2.508 1.028 3.555"}], "run_times": ["a search by a learned potential (OrbMol-v2, with a cheap continuum), with single points by B3LYP-D4 in C-PCM water in PySCF, 4 runs (3 to 22 atoms): 18 to 286 s each on 8 vCPUs (AMD EPYC).", "relaxation of the likeliest forms by B3LYP-D4 in C-PCM water, in PySCF, 2 runs (22 atoms): 819 to 1,046 s each on 8 vCPUs (AMD EPYC, Intel Xeon).", "a search by a learned potential (OrbMol-v2, with a cheap continuum), with single points and forces by B3LYP-D4 in C-PCM water in PySCF, 2 runs (22 to 26 atoms): 264 to 2,797 s each on 8 vCPUs (AMD EPYC).", "relaxation of the likeliest forms by B3LYP-D4 in C-PCM water, in PySCF, 2 runs (3 to 10 atoms): 17 to 81 s each on 4 vCPUs (AMD EPYC).", "vibrations by B3LYP-D4 in C-PCM water, in PySCF, 3 runs (3 to 10 atoms): 5 to 109 s each on 4 vCPUs (AMD EPYC, Intel Xeon).", "def2-TZVPD single points in PySCF, in four functionals in SMD water, and in ωB97M-V also in C-PCM and a vacuum, 11 runs (3 to 26 atoms): 11 to 1,747 s each on 4 vCPUs (AMD EPYC, Intel Xeon).", "vibrations by B3LYP-D4 in C-PCM water, in PySCF, 4 runs (16 to 26 atoms): 251 to 1,553 s each on 16 vCPUs (AMD EPYC, Intel Xeon).", "a search of outer waters by a learned potential (OrbMol-v2, with a cheap continuum), 11 runs (46 to 62 atoms): 559 to 1,657 s each on 32 vCPUs (AMD EPYC, Intel Xeon).", "relaxation with outer waters by B3LYP-D4 in C-PCM water, in PySCF, 9 runs (46 to 55 atoms): 310 to 1,806 s each on 16 vCPUs (AMD EPYC, Intel Xeon).", "vibrations with outer waters by B3LYP-D4 in C-PCM water, in PySCF, 17 runs (46 to 62 atoms): 1,449 to 3,643 s each on 32 vCPUs (AMD EPYC, Intel Xeon).", "def2-TZVPD single points in PySCF, in three functionals in SMD water, 9 runs (46 to 55 atoms): 475 to 1,709 s each on 16 vCPUs (AMD EPYC, Intel Xeon).", "relaxation of the likeliest forms by B3LYP-D4 in C-PCM water, in PySCF (26 atoms): 2,769 s on 16 vCPUs (AMD EPYC).", "relaxation with outer waters by B3LYP-D4 in C-PCM water, in PySCF, 2 runs (62 atoms): 1,527 to 3,969 s each on 32 vCPUs (AMD EPYC).", "def2-TZVPD single points in PySCF, in three functionals in SMD water, 2 runs (62 atoms): 1,423 to 1,903 s each on 32 vCPUs (AMD EPYC)."]}